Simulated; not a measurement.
{"formula": "KMgF3", "space_group": "Pm-3m", "property": "the elastic constants, and the bulk, shear and Young's moduli", "method": {"name": "small strains, starting from the crystal as relaxed in optB86b-vdW", "program": "VASP 6.6.1", "run_in": "optB86b-vdW", "as_run": ["VASP strained the relaxed crystal, in optB86b-vdW."], "in_general": "The cell is strained slightly along each independent direction, its atoms are relaxed, and the elastic constants are read from the stresses, in the ground state's own method and magnetic order. The moduli are Hill's means for a dense polycrystal at 0 K. They say how a perfect crystal gives at first, and nothing of when it yields or breaks. Our DFT code, VASP or ABINIT gives the forces and stresses, and our own scripts fit the constants to them. Outside our DFT code they also relax the atoms, and they correct VASP's stress for its cutoff."}, "notes": ["VASP strained the relaxed crystal, in optB86b-vdW."], "structure": {"cell": {"a": 4.006}, "sites": [["K", "1a", 0, 0, 0], ["Mg", "1b", 0.5, 0.5, 0.5], ["F", "3c", 0, 0.5, 0.5]], "relaxed_in": "optB86b-vdW", "starting_structure": "a measured one from the Crystallography Open Database"}, "values": {"bulk_modulus_in_GPa": 72, "shear_modulus_in_GPa": 48, "Young's_modulus_in_GPa": 118}, "notes_on_the_results": {"notes": ["Elastic constants in GPa (atoms relaxed under strains of about 1%): C₁₁ = 137, C₁₂ = 39.2, C₄₄ = 47.3.", "A polycrystal, by Hill's mean: bulk modulus 71.8 GPa, shear modulus 48.0 GPa, Young's modulus 118 GPa, Poisson's ratio 0.23."]}, "run_times": {"this_calculation": ["The learned potential PET-OMat, finite-difference Hessian to precondition DFT's relaxation, 2 runs (5 atoms): 1 s each on 4 vCPUs (Intel Xeon).", "VASP, optB86b-vdW relaxation in a fixed cell for the elastic constants, 2 runs (5 atoms, 7×7×7 k-mesh, 1 step): 33 to 34 s each on 16 vCPUs (Intel Xeon).", "Together these used 18 vCPU-minutes."]}}